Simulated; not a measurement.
{"formula": "Ti2FeNiIr2In2", "space_group": "P-4m2", "property": "orbital make-up of the electronic states", "method": {"name": "r²SCAN, with Löwdin's projections of the states", "program": "our DFT code", "known_error": "In our tests on 61 crystals, our DFT code and VASP agreed within 0.05 eV on a centre and 1 point on a share nine times in ten, but another choice of orbitals often changes a share by 10 to 60% of itself, and typically moves a centre by 0.1 eV, or by 0.3 for an early metal's d and 0.7 for a metal's p."}, "notes": ["Our DFT code projects the states on free atoms' orbitals, made orthogonal by Löwdin's method, and our own script averages over energy, so counts and shares are approximate.", "A shell's centre is the mean energy of the middle 80% of its filled states, over all its element's atoms, and its marks are the means around their 10% and 90% points. Its count includes its share of the bonds, so a formally empty shell has one too.", "Energies are from the Fermi level, and states are counted down to −12 eV, or −17 for Ti 3d, In 5s and In 5p. A shell may have gaps between its marks, so its centre is a mean and needn't be a level. Weight in a distant band can pull a mark far out, and the centre too.", "Densities of states are of both spins, and are converged to about 5%, except beside narrow peaks and in dips. Those at the Fermi level are averaged over about 0.1 eV, so beside a steep edge they take in its tail.", "The rest of the states lies in shells that aren't named, such as most elements' outer s, or in no orbital, as between the atoms. Most metals' empty p shells aren't projected on, so their neighbours' counts and shares take in part of that weight.", "These states are calculated without spin–orbit coupling, which would split In 5p and Ir 5d.", "The remaining notes are on the crystal's structure and ground state.", "r²SCAN puts the magnetic metals Cr, Fe and Co too low in energy beside many of their compounds, so one that has been made can seem unstable, most of all where that element is among its competing phases.", "r²SCAN can give a metal moments that are too large, or that the real one lacks, and can choose the wrong order."], "structure": {"cell": {"a": 4.4, "c": 6.258}, "sites": [["Ti", "2g", 0, 0.5, 0.2455], ["Fe", "1a", 0, 0, 0], ["Ni", "1c", 0.5, 0.5, 0.5], ["Ir", "1b", 0.5, 0.5, 0], ["Ir", "1d", 0, 0, 0.5], ["In", "2g", 0, 0.5, 0.7471]], "relaxed_in": "r²SCAN", "starting_structure": "a calculated one from the Open Quantum Materials Database"}, "values": {"filled_shells": {"Ti 3d": {"electrons_per_atom": 2.8, "centre_eV": -2.3, "lower_mark_eV": -5.0, "upper_mark_eV": -0.5}, "Fe 3d": {"electrons_per_atom": 6.8, "centre_eV": -2.09, "lower_mark_eV": -3.9, "upper_mark_eV": -0.5}, "Ni 3d": {"electrons_per_atom": 8.9, "centre_eV": -1.86, "lower_mark_eV": -3.2, "upper_mark_eV": -0.7}, "Ir 5d": {"electrons_per_atom": 8.1, "centre_eV": -3.11, "lower_mark_eV": -4.8, "upper_mark_eV": -1.4}, "In 5s": {"electrons_per_atom": 1.2, "centre_eV": -7.08, "lower_mark_eV": -8.9, "upper_mark_eV": -2.8}, "In 5p": {"electrons_per_atom": 2.6, "centre_eV": -3.74, "lower_mark_eV": -6.2, "upper_mark_eV": -1.0}}, "states_at_the_fermi_level_per_eV_per_atom": 0.49, "mean_states_per_eV_per_atom_in_ranges_from_the_fermi_level": {"−1.5 to 0 eV": 0.73, "−0.3 to 0 eV": 0.63, "0 to 0.3 eV": 0.53, "0 to 1.5 eV": 0.55}, "shares_at_the_fermi_level_percent": {"Ti 3d": 24, "Ir 5d": 20, "Ni 3d": 20, "Fe 3d": 16, "In 5p": 11, "In 5s": 1, "the rest": 7}, "states_at_the_fermi_level_per_eV_per_atom_of_its_element": {"Ti 3d": 0.48, "Fe 3d": 0.65, "Ni 3d": 0.79, "Ir 5d": 0.4, "In 5s": 0.026, "In 5p": 0.22}}, "ground_state": {"method": "r²SCAN", "program": "our DFT code", "energy_above_hull_meV_per_atom": 106, "magnetic_order": "antiferromagnetic"}, "notes_on_the_results": {"notes": ["Within 1.5 eV of the Fermi level the density of states, per eV and atom and averaged over about 0.1 eV, is highest (1.33) at the upper end of that range. Within 1.5 eV of the Fermi level it is lowest (0.27) at +1.00 eV."]}, "run_times": {"this_property": ["Our DFT code, r²SCAN single point with density of states (16 atoms, 6×6×6 k-mesh, 11×11×11 k-mesh for the density of states, spin-polarised): 2.2 min on 16 vCPUs (Intel Xeon)."]}}